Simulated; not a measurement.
{"formula": "C13H21ClO4", "space_group": "P-1", "property": "spin–orbit splittings at the band edges", "method": {"name": "r²SCAN with spin–orbit coupling", "program": "dft", "known_error": "In our tests on 11 semiconductors with no atom heavier than tellurium, r²SCAN's split-off energies were typically 5% under the measured ones (in Carrier and Wei, arXiv:cond-mat/0403409), while its gaps are usually too narrow, and its spin splittings have had only one test against measurement (Sakano et al., arXiv:1205.3005)."}, "notes": ["The bands, and so the gap, were made self-consistent with spin–orbit coupling, with no atom moved.", "The crystal has an inversion, which with time reversal keeps every level twofold, so no band's spins are split.", "Coordinates of k are in the reciprocal axes of the conventional cell.", "The remaining notes are on the crystal's structure and ground state.", "In a crystal of molecules, the gap in r²SCAN+rVV10 was typically 35 to 45% narrower than by G₀W₀ in our tests."], "structure": {"cell": {"a": 8.529, "b": 8.445, "c": 9.786, "alpha": 101.96, "beta": 102.9, "gamma": 97.78}, "sites": [["C", "2i", 0.0112, 0.4968, 0.3079], ["C", "2i", 0.0577, 0.3812, 0.1911], ["C", "2i", 0.1189, 0.987, 0.7116], ["C", "2i", 0.1883, 0.335, 0.6846], ["C", "2i", 0.2837, 0.0708, 0.7007], ["C", "2i", 0.3184, 0.3015, 0.9304], ["C", "2i", 0.3188, 0.2617, 0.771], ["C", "2i", 0.375, 0.7391, 0.1834], ["C", "2i", 0.3918, 0.8092, 0.7322], ["C", "2i", 0.4134, 0.9242, 0.2438], ["C", "2i", 0.419, 0.7266, 0.5908], ["C", "2i", 0.4259, -0.0031, 0.7784], ["C", "2i", 0.4845, 0.3399, 0.7519], ["H", "2i", 0.0218, 0.0505, 0.6704], ["H", "2i", 0.0492, 0.7104, 0.8759], ["H", "2i", 0.0482, 0.5683, 0.6266], ["H", "2i", 0.088, 0.8603, 0.6458], ["H", "2i", 0.1156, 0.5878, 0.3803], ["H", "2i", 0.1086, 0.4474, 0.1214], ["H", "2i", 0.1193, 0.9843, 0.8226], ["H", "2i", 0.1493, 0.317, 0.2403], ["H", "2i", 0.2027, 0.2472, 0.9466], ["H", "2i", 0.2314, 0.1231, 0.5131], ["H", "2i", 0.2627, 0.6886, 0.2081], ["H", "2i", 0.3353, 0.4347, 0.9698], ["H", "2i", 0.3506, 0.7127, 0.0656], ["H", "2i", 0.367, 0.7855, 0.5066], ["H", "2i", 0.3676, 0.5952, 0.563], ["H", "2i", 0.417, 0.2595, 0.9962], ["H", "2i", 0.4131, 0.9576, 0.3574], ["H", "2i", 0.4307, 0.0269, 0.8935], ["H", "2i", 0.449, 0.2563, 0.399], ["H", "2i", 0.4738, 0.3269, 0.637], ["H", "2i", 0.4901, 0.5281, 0.1973], ["O", "2i", 0.1034, 0.415, 0.7635], ["O", "2i", 0.1651, 0.3216, 0.5542], ["O", "2i", 0.2867, 0.0421, 0.5521], ["O", "2i", 0.3445, 0.7298, 0.8108], ["Cl", "2i", 0.2465, 0.0109, 0.153]], "relaxed_in": "r²SCAN+rVV10", "starting_structure": "a measured one from the Crystallography Open Database"}, "values": {"r²SCAN_gap_without_the_coupling_eV": 4.18, "r²SCAN_gap_with_the_coupling_eV": 4.18, "valence_top_at": "zone-boundary point k = (0.5, 0.5, −0.5)", "conduction_bottom_at": "zone-boundary point k = (0.5, 0.5, −0.5)", "valence_spin_splitting_meV": 0, "valence_spin_splitting_coefficient_α_eV_Å": 0, "conduction_spin_splitting_meV": 0, "conduction_spin_splitting_coefficient_α_eV_Å": 0}, "ground_state": {"method": "r²SCAN+rVV10", "program": "dft", "energy_above_hull_meV_per_atom": 139, "magnetic_order": "none"}, "notes_on_the_results": {"notes": ["Without the coupling, neither edge is a threefold level that lies clear of the other bands, so no split-off energy is given.", "The remaining notes are on the crystal's structure and ground state.", "Its volume ends 7% smaller than in the measured structure from which it began. The calculation leaves out thermal and zero-point expansion."]}, "run_times": {"this_property": ["r²SCAN single point, 2 runs (78 atoms): 12 s (18 k-points) and 49 s (75 k-points) on 16 vCPUs (Intel Xeon).", "r²SCAN single point with band energies, 2 runs (78 atoms, 18 k-points): 32 s (bands at 52 k-points) and 74 s (bands at 97 k-points) on 16 vCPUs (Intel Xeon).", "r²SCAN+SOC single point with band energies (78 atoms, 18 k-points, with a search for the band edges over many further k-points): 33 s on 16 vCPUs (AMD EPYC).", "Together these used 53 vCPU-minutes."]}}